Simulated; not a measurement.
{"formula": "Sc(NH3)3Cl3", "space_group": "P-1", "property": "band gap", "method": {"name": "HSE06, without phonons or spin–orbit coupling, but for the values that name the coupling", "program": "dft", "known_error": "In our tests on crystals of molecules or rare-gas atoms, HSE06's gap was 2 to 4.6 eV narrower than our G₀W₀'s and 3.8 narrower than one measured band gap, though 0.3 above one edge of absorption."}, "notes": ["HSE06's band edges were sought on its k-mesh, at points where the ground state's bands lie at or near their edges, and where its own levels pointed to a narrower gap. So a place that symmetry doesn't fix is usually taken from those bands, and is only rough.", "Coordinates of k are in the reciprocal axes of the conventional cell."], "structure": {"cell": {"a": 5.812, "b": 6.741, "c": 9.635, "alpha": 85.26, "beta": 85.82, "gamma": 85.25}, "sites": [["Sc", "1a", 0, 0, 0], ["Sc", "1h", 0.5, 0.5, 0.5], ["N", "2i", 0.1956, 0.9914, 0.7867], ["N", "2i", 0.2099, 0.7214, 0.0804], ["N", "2i", 0.2433, 0.312, 0.418], ["H", "2i", 0.0911, 0.0493, 0.7104], ["H", "2i", 0.0823, 0.32, 0.468], ["H", "2i", 0.1398, 0.5897, 0.0723], ["H", "2i", 0.2455, 0.8479, 0.7638], ["H", "2i", 0.2373, 0.7271, 0.1835], ["H", "2i", 0.2186, 0.343, 0.3145], ["H", "2i", 0.2987, 0.164, 0.4269], ["H", "2i", 0.3393, 0.0695, 0.7753], ["H", "2i", 0.3712, 0.7096, 0.0305], ["Cl", "2i", 0.2697, 0.8099, 0.4179], ["Cl", "2i", 0.2756, 0.4953, 0.7275], ["Cl", "2i", 0.2784, 0.2012, 0.087]], "relaxed_in": "r²SCAN+rVV10", "starting_structure": "a guess, made by putting other elements into another crystal's structure, and relaxing or resizing it with learned potentials"}, "values": {"band_gap_eV": 5.79, "gap_type": "indirect", "valence_top_at": "zone-boundary point k = (0.5, 0, 0)", "conduction_bottom_at": "Γ", "least_direct_gap_eV": 5.83, "least_direct_gap_at": "near k = (−0.46, 0.01, 0.09)", "band_gap_with_spin_orbit_eV": 5.79}, "ground_state": {"method": "r²SCAN+rVV10", "program": "dft", "energy_above_hull_meV_per_atom": 0, "band_gap_eV": 4.6, "magnetic_order": "none"}, "notes_on_the_results": {"notes": ["Spin–orbit coupling doesn't change the gap in r²SCAN on this structure, and so is taken not to change HSE06's."]}, "run_times": {"this_property": ["HSE06 single point with band energies (32 atoms, 18 k-points, bands at 7 k-points): 31 s on 16 vCPUs (Intel Xeon).", "r²SCAN single point (32 atoms, 24 k-points): 15 s on 4 vCPUs (Intel Xeon).", "r²SCAN single point (32 atoms, 112 k-points): 21 s on 16 vCPUs (Intel Xeon).", "r²SCAN single point with band energies, 3 runs (32 atoms, 24 k-points): from 10 s (bands at 30 k-points) to 15 s (bands at 37 k-points) on 16 vCPUs (Intel Xeon), summing to 37 s.", "r²SCAN+SOC single point with band energies (32 atoms, 24 k-points, with a search for the band edges over many further k-points): 36 s on 16 vCPUs (Intel Xeon).", "Together these used 34 vCPU-minutes.", "Of these, the runs added for a study of the band edges with spin–orbit coupling (methods run: r²SCAN, r²SCAN+SOC) used 26 vCPU-minutes.", "A calculation may also rest on runs that weren't added for it."]}}